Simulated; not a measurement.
{"material": "amorphous Si₇₄B₁₆Mg₁₀ oxynitride with 56% N", "family": "silicate glasses and oxynitrides", "design": {"base": "Si", "second": "Mg", "second_percent": 10, "third": "B", "third_percent": 16, "fourth": null, "fourth_percent": 0, "nitrogen": 56}, "nominal_atomic_percent": {"B": 6.61, "Mg": 4.13, "N": 32.88, "O": 25.83, "Si": 30.55}, "method": "One cell of this glass, which learned potentials quenched from the melt and DFT then relaxed. One cell's values scatter about the glass's. Springs kept the hot anions from pairing. So fast a quench leaves more disorder than a real glass has, and the composition may really crystallise or unmix. VASP then calculated the cells in r²SCAN+rVV10 at one k-point, without spin. A cell counts as relaxed if no force is over 0.15 eV/Å. A learned potential proposes how the ions follow a strain or a field, and directions in which it slides are pinned. That can leave one cell's modulus a fifth too high. The moduli are Voigt's averages, an upper bound. Neighbours are counted within 1.32 times the cation's usual distance to its three nearest anions, and their means are over the cations. The mean bond length averages each kind of bond's median. The formation energy is from the elements' crystals and molecules, whose runs had their own cutoff and k-meshes, with no correction. The electrons' responses are plain r²SCAN's. The spectrum is of independent electrons on a finer mesh, with the empty bands raised by HSE06's shift. Tauc's line is fitted where α is 30,000 to 200,000 per cm, and no gap is given where it ends well below the cells' lowest transitions. The index is at 633 nm, from ε∞ in a finite field, with that spectrum's dispersion.", "check_against_measurements": {"summary": "Against measurements on dense films and bulk glasses of oxides and oxynitrides, this method's mean error, and its root-mean-square error in a change, were: density 1% low and 5% (45 cases); Young's modulus 18% low and 21% (29 cases); index 1% high and 3% (34 cases); dielectric constant κ 3% low and 37% (76 cases); Tauc gap 13% low and 23% (31 cases, and 1 with no value). Over amorphous materials of all sorts, they were 1% high and 2% for 50 bond lengths, and 1% high and 13% for 53 coordination numbers. No formation energy or thermal conductivity was compared.", "properties": {"density": {"bar": "met", "least_change_taken_as_resolved": "12%"}, "Young's modulus": {"bar": "missed, with an error in a change of 21% (23% among films), against a bar of 11% and 64% for predicting no change", "least_change_taken_as_resolved": "26%"}, "refractive index": {"bar": "missed, with an error in a change of 4.1% among films, against a bar of 3.5% and 19% for predicting no change", "least_change_taken_as_resolved": "7%"}, "dielectric constant κ": {"bar": "missed, with an error in a change of 37% (45% among films), against a bar of 15% and 90% for predicting no change", "least_change_taken_as_resolved": "57%"}, "Tauc gap": {"bar": "missed, with an error in a change of 23%, against a bar of 9% and 39% for predicting no change", "least_change_taken_as_resolved": "26%"}, "mean bond length": {"bar": "missed, with an error in a change of 2.7% among films, against a bar of 2% and 22% for predicting no change", "least_change_taken_as_resolved": "4%"}, "mean coordination number": {"bar": "missed, with an error in a change of 13% (15% among films), against a bar of 10% and 69% for predicting no change", "least_change_taken_as_resolved": "17%"}}}, "caution": "Some of these results are doubtful; see the notes after them.", "atoms_in_the_cell": {"B": 7, "Mg": 4, "N": 33, "O": 27, "Si": 31}, "density_g_per_cm3": 2.73, "youngs_modulus_gpa": 168.47, "mean_coordination": 4.095, "mean_bond_length_angstrom": 1.738, "formation_energy_ev_per_atom": -1.821, "static_dielectric_constant": 6.838, "refractive_index": 1.789, "tauc_gap_ev": 5.512, "bulk_modulus_gpa": 109.883, "shear_modulus_gpa": 67.687, "electronic_dielectric_constant": 3.134, "hse06_gap_between_levels_at_gamma_ev": 5.31, "failures": [], "structure_from_the_learned_potential": {"cubic_cell_side_angstrom": 10.577, "positions_angstrom": {"B": [[9.779, 0.046, 1.907], [4.418, 4.208, 7.512], [6.657, 3.003, 1.008], [9.187, 3.621, 3.697], [9.319, 10.208, 10.021], [8.54, 4.098, 8.413], [8.928, 4.582, 5.973]], "Mg": [[6.076, 8.82, 3.033], [9.632, 5.035, 1.616], [1.79, 10.138, 2.91], [3.791, 10.258, 5.193]], "N": [[8.068, 5.759, 5.776], [5.944, 6.269, 0.189], [7.677, 3.962, 0.657], [9.383, 4.262, 7.271], [5.263, 1.346, 6.203], [7.24, 8.852, 1.145], [3.885, 5.048, 1.855], [5.26, 4.293, 6.378], [1.409, 3.313, 7.604], [6.682, 0.539, 2.717], [9.082, 2.898, 9.071], [3.873, 8.999, 7.074], [2.101, 2.913, 2.143], [2.145, 4.365, 10.138], [5.561, 2.918, 1.923], [4.631, 7.97, 1.504], [4.116, 3.366, 4.161], [5.342, 0.176, 0.746], [8.357, 7.574, 8.284], [4.062, 2.994, 8.204], [8.945, 0.503, 0.726], [7.54, 5.089, 8.69], [3.656, 0.809, 3.185], [5.869, 5.485, 4.0], [8.636, 6.539, 0.391], [5.887, 6.887, 6.915], [1.147, 5.622, 1.398], [5.385, 8.681, 9.421], [0.013, 1.473, 6.823], [0.291, 0.79, 2.43], [3.002, 6.915, 10.465], [1.822, 8.352, 2.046], [6.594, 9.519, 7.145]], "O": [[7.11, 1.834, 0.317], [10.481, 3.715, 3.099], [9.404, 9.395, 2.428], [3.773, 6.518, 5.133], [3.035, 9.712, 10.556], [1.219, 9.648, 7.548], [10.189, 2.949, 0.809], [7.72, 0.559, 5.165], [5.552, 9.605, 4.731], [1.4, 6.479, 3.99], [3.527, 5.191, 7.913], [0.33, 6.599, 9.424], [2.796, 1.054, 6.732], [1.782, 2.221, 4.773], [2.293, 8.886, 5.003], [9.796, 8.829, 10.299], [8.425, 4.842, 3.222], [7.618, 7.381, 3.251], [8.646, 2.357, 3.151], [8.031, 10.135, 9.319], [9.274, 9.745, 7.039], [10.304, 0.328, 9.238], [1.725, 7.188, 6.622], [9.266, 3.633, 5.085], [6.647, 2.775, 4.502], [4.451, 0.531, 8.791], [9.944, 7.043, 2.487]], "Si": [[7.491, 1.527, 3.868], [9.438, 7.368, 9.683], [10.28, 2.904, 7.788], [8.639, 7.963, 1.918], [4.186, 1.447, 7.554], [2.307, 7.164, 5.096], [5.176, 5.866, 5.631], [7.39, 5.434, 10.407], [2.287, 8.709, 6.876], [8.039, 9.254, 7.951], [1.558, 6.01, 10.31], [6.367, 10.511, 5.813], [2.906, 2.331, 3.564], [10.489, 0.011, 7.668], [3.0, 8.35, 0.873], [1.546, 2.068, 6.381], [0.985, 6.973, 2.484], [4.984, 4.272, 2.974], [5.989, 8.017, 0.302], [8.767, 2.421, 0.117], [0.409, 2.443, 2.17], [5.308, 2.898, 5.365], [5.317, 8.425, 7.642], [2.377, 4.354, 1.318], [4.361, 6.325, 0.845], [4.53, 10.093, 9.999], [5.09, 1.123, 2.177], [2.642, 3.924, 8.594], [7.147, 0.106, 1.03], [7.487, 6.332, 7.393], [7.542, 5.899, 4.07]]}}, "structure_relaxed_by_dft": {"cubic_cell_side_angstrom": 10.563, "positions_angstrom": {"B": [[9.776, 0.038, 1.914], [4.437, 4.219, 7.501], [6.631, 2.99, 0.99], [9.191, 3.619, 3.7], [9.313, 10.204, 10.023], [8.527, 4.107, 8.402], [8.935, 4.601, 5.969]], "Mg": [[6.069, 8.814, 3.019], [9.62, 5.02, 1.619], [1.782, 10.108, 2.944], [3.799, 10.25, 5.179]], "N": [[8.064, 5.768, 5.768], [5.929, 6.259, 0.2], [7.652, 3.945, 0.642], [9.388, 4.288, 7.271], [5.276, 1.342, 6.202], [7.235, 8.833, 1.145], [3.871, 5.036, 1.854], [5.268, 4.293, 6.362], [1.413, 3.33, 7.568], [6.685, 0.544, 2.711], [9.07, 2.888, 9.047], [3.871, 9.006, 7.056], [2.103, 2.89, 2.125], [2.137, 4.357, 10.114], [5.541, 2.905, 1.908], [4.614, 7.961, 1.506], [4.108, 3.352, 4.158], [5.339, 0.158, 0.754], [8.331, 7.57, 8.288], [4.061, 3.004, 8.183], [8.946, 0.499, 0.735], [7.509, 5.081, 8.671], [3.657, 0.795, 3.194], [5.863, 5.467, 3.988], [8.617, 6.52, 0.389], [5.874, 6.883, 6.899], [1.142, 5.608, 1.391], [5.372, 8.675, 9.411], [0.014, 1.48, 6.817], [0.301, 0.779, 2.438], [2.988, 6.914, 10.455], [1.804, 8.335, 2.048], [6.584, 9.506, 7.144]], "O": [[7.103, 1.814, 0.305], [10.486, 3.719, 3.096], [9.385, 9.381, 2.446], [3.759, 6.494, 5.113], [3.019, 9.712, 10.551], [1.225, 9.653, 7.517], [10.163, 2.944, 0.813], [7.73, 0.556, 5.169], [5.557, 9.589, 4.725], [1.375, 6.451, 3.993], [3.541, 5.21, 7.909], [0.321, 6.593, 9.409], [2.803, 1.068, 6.711], [1.763, 2.195, 4.75], [2.286, 8.868, 4.994], [9.774, 8.816, 10.301], [8.415, 4.833, 3.219], [7.603, 7.373, 3.247], [8.657, 2.349, 3.151], [8.016, 10.137, 9.318], [9.263, 9.733, 7.044], [10.305, 0.331, 9.235], [1.719, 7.176, 6.623], [9.275, 3.641, 5.089], [6.641, 2.76, 4.481], [4.418, 0.548, 8.795], [9.921, 7.023, 2.478]], "Si": [[7.503, 1.515, 3.866], [9.416, 7.356, 9.674], [10.268, 2.916, 7.769], [8.626, 7.954, 1.921], [4.193, 1.454, 7.543], [2.293, 7.137, 5.09], [5.172, 5.863, 5.614], [7.368, 5.423, 10.389], [2.289, 8.699, 6.861], [8.024, 9.248, 7.952], [1.552, 6.004, 10.292], [6.373, 10.493, 5.811], [2.901, 2.318, 3.554], [10.479, 0.02, 7.661], [2.982, 8.345, 0.877], [1.545, 2.068, 6.361], [0.975, 6.953, 2.482], [4.972, 4.26, 2.965], [5.976, 8.008, 0.306], [8.753, 2.408, 0.106], [0.408, 2.43, 2.168], [5.309, 2.895, 5.355], [5.303, 8.415, 7.637], [2.371, 4.335, 1.305], [4.345, 6.319, 0.853], [4.517, 10.084, 9.989], [5.086, 1.114, 2.184], [2.644, 3.938, 8.565], [7.147, 0.104, 1.02], [7.472, 6.328, 7.38], [7.531, 5.896, 4.067]]}}, "notes_on_the_results": {"known_limit": "Over the 6 cells of amorphous Si₇₄B₁₆Mg₁₀ oxynitride with 56% N, 5 of the 39 B atoms have only two neighbours. The learned potential's fast quench often leaves such atoms, so boron's coordination here, and the properties that depend on it, needn't be a real glass's."}, "run_times": ["melt and quench on the learned potential PET-MAD-S 1.6 (with VASP's single points, to correct its pressure), 6 runs (97 to 102 atoms): 4,651 to 8,403 s each on 4 vCPUs (AMD EPYC, Intel Xeon).", "r²SCAN+rVV10 relaxation in VASP, 6 runs (97 to 102 atoms): 195 to 1,135 s each on 16 vCPUs (AMD EPYC, Intel Xeon).", "r²SCAN response to a field in VASP, 4 runs (97 to 102 atoms): 527 to 962 s each on 16 vCPUs (AMD EPYC, Intel Xeon).", "r²SCAN+rVV10 force constants in VASP, 4 runs (97 to 102 atoms): 288 to 735 s each on 16 vCPUs (AMD EPYC, Intel Xeon).", "r²SCAN+rVV10 elastic constants in VASP, 6 runs (97 to 102 atoms): 587 to 1,111 s each on 16 vCPUs (AMD EPYC, Intel Xeon).", "HSE06 levels in VASP, 4 runs (97 to 102 atoms): 74 to 137 s each on 16 vCPUs (AMD EPYC, Intel Xeon).", "r²SCAN optical spectrum in VASP, 4 runs (97 to 102 atoms): 398 to 675 s each on 16 vCPUs (AMD EPYC, Intel Xeon)."]}